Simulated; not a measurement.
{"defect": "a dangling bond on Si, backed by two C and one O", "place": "0.7 Å into the 3C-SiC from interface 1, 3C-SiC(001) under SiO₂", "stack": "SiO₂ on 3C-SiC(001)", "series": ["the dangling bonds of one stack, in a stack of SiO₂ on 3C-SiC(001)"], "model": "The clean cell has 270 atoms and is 11.1 × 11.1 Å in the plane. It repeats 14 Å of 3C-SiC and 11 Å of amorphous SiO₂, with no vacuum. In the plane the 3C-SiC has r²SCAN's lattice constant (a = 4.357 Å). The film is one small, fully bonded network of about 2.2 g/cm³, which stands in for the glass. Interface 1 has 24 Si–O bonds to the film. Interface 2 has 25 Si–O bonds to the film. The cell is one of 48 networks that were annealed by switching bonds under a model of springs, with four H atoms on chosen sorts of site. The learned potential PET-MAD relaxed the lowest, and r²SCAN chose among eight for a low energy, a clean gap, a small field in the channel and a usual density. The cell was aged until 47 anneals and pushes with PET-MAD proposed nothing that r²SCAN put 0.01 eV lower. r²SCAN then relaxed its atoms and its period. A real interface has many local structures, and this is only one.", "method": "Plane-wave PAW DFT in our DFT code, with waves that fade out about a cutoff of 510 eV and end at 561, the one k-point (¼, ¼, ¼) and 0.01 eV of Gaussian smearing. The meta-GGA r²SCAN and the screened hybrid HSE06 each relaxed all the atoms, at a fixed lattice. The learned potential PET-MAD, which knows no charge, relaxed 12 starts near this site and proposed 4 forms. Rough neutral single points, and then the relaxed states' orbitals, suggested which charges could be stable with the Fermi level between about -1.6 and 3.8 eV on HSE06's scale below. No charge past ±4 was tried, nor past ±2 in a cell that differs from the clean one only by an O atom or an added H. r²SCAN relaxed the likeliest forms, and some that were built by rule, with the charge +1, 0 or −1. HSE06 relaxed the lowest of them and further starts, with the charge +1, 0 or −1. Each charge's lowest state was then solved again, in every functional, with a free spin and a search for lower electronic states. A charge counts only if it stays at the defect. Its periodic images are removed by this study's own solution of Komsa and Pasquarello's model, with a Gaussian charge and a fitted dipole between layers of calculated permittivity, lined up at the far atoms. As a check, HSE06 relaxed each state again in a cell of twice the area, without that search. A layer's band edges are calculated apart, in the same functional on a k-mesh, and lined up by the potential at its inner atoms. They are the bulk material's, and lack a thin layer's confinement, though a monolayer's are those of the lone sheet. A crystal's have r²SCAN's shift from spin–orbit coupling, which nothing else has, and a glass's lie in the tails of its bands. No energy has vibrations or temperature.", "known_errors": "Against 10 measured levels of dangling bonds at Si and SiC under SiO₂, HSE06 was 0.58 eV off on average (28% of the gap). That failed our check, as it did no better between like cases than predicting no change. On Si its +1/0 levels were on average 0.31 eV too low (28%), and its 0/−1 levels 0.13 eV too high (12%). On SiC those of a C adatom over a second-layer C, which may not be the measured centre, were 2.01 eV too high (62%). On the hollow site, which was tried afterwards, its +1/0 level was 0.43 eV too low (13%), and its 0/−1 level 0.92 eV too high (28%). Against 46 measured levels of main-group defects in bulk crystals, placed in the middle of such stacks' channels, HSE06 gave a value for 43, and was 0.13 eV off on average (7% of the gap). That missed our marks, but beat predicting no change between like cases. Against 24 measured levels of transition metals placed likewise, HSE06 was 0.18 eV off on average (13% of the gap). That passed our check. Against 9 measured levels in insulators, which are less surely assigned, HSE06 gave a value for 7, and was 0.54 eV off on average (8% of the insulator's calculated gap), mostly too low. That missed our marks, but beat predicting no change between like cases. Against 36 measured valence offsets at insulators, HSE06 was 0.73 eV off on average (36% of their size), mostly too low. That missed our marks, but beat predicting no change between like cases. HSE06's isotropic hyperfine couplings were a median of 22% from 9 measured ones. That missed our marks, but beat predicting no change between like cases. This stack's HSE06 barrier for electrons from the valence edge of 3C-SiC into amorphous SiO₂, as a mean over its interfaces, is 0.64 eV (11%) under one laboratory's measurement. A 4×4 k-mesh moved r²SCAN's formation energies of seven defects by up to 0.03 eV (about 1%) in a stack on Si that is 12 Å wide, and a Si vacancy's by 0.18 eV (about 5%) in one of 11 Å. The search for forms had one round unless the method says two, and it can miss a lower one, above all in a glass. After one round, a harder search put some charge over 0.1 eV lower in r²SCAN in 18 of 70 random defects, by 0.55 eV on average (19% of those formation energies) and up to 1.3. After two, a third round did so in 8 of 50 others, by 0.47 eV on average (23% of those formation energies) and up to 1.0. A state with fewer than two unpaired electrons had our DFT code's light search for lower electronic states, and its standard one lowered none of 180 such states. In 139 defects, VASP's r²SCAN levels on the same structures differed by 0.02 eV on average (0.8% of the first layer's HSE06 gap).", "notes": ["It was made by taking an H atom off, so its formation energy counts from the passivated site.", "At a level outside the gap of 3C-SiC, one of the two charges would in time give its carrier to those bands. It stays at the defect here, since this thin cell's gap is wider or its own atoms hold it."], "conventions": "Edges, levels and orbitals count from each functional's own valence edge of 3C-SiC, where that layer comes nearest to the defect. A formation energy has the Fermi level there, and exchanges atoms with H₂ molecules. Atoms keep their numbers in the clean stack. The near atoms' places count from the defect's centre, with z across the layers. Each is at its periodic image nearest that, so a bond may cross the cell's edge. An IAO charge is an atom's charge in our DFT code's intrinsic atomic orbitals. A distortion includes any shift of whole layers against each other, which so small a cell can exaggerate.", "the_site_in_the_clean_stack_in_HSE06": {"atoms": [{"atom": "H170", "bonds_angstrom": ["Si 1.454"], "iao_charge": -0.1}, {"atom": "Si167", "bonds_angstrom": ["H 1.454", "O 1.646", "C 1.878", "C 1.894"], "bond_angles_degrees": [106.8, 107.3, 108.3, 109.2, 110.7, 114.4], "iao_charge": 1.13}]}, "band_edges_eV": {"HSE06": {"3C-SiC": {"valence": 0.0, "conduction": 2.22}, "amorphous SiO₂": {"valence": -2.13, "conduction": 5.34}}, "HISS": {"3C-SiC": {"valence": 0.0, "conduction": 2.75}, "amorphous SiO₂": {"valence": -2.45, "conduction": 6.09}}, "TASK": {"3C-SiC": {"valence": 0.0, "conduction": 1.99}, "amorphous SiO₂": {"valence": -1.98, "conduction": 6.51}}, "r²SCAN": {"3C-SiC": {"valence": 0.0, "conduction": 1.72}, "amorphous SiO₂": {"valence": -1.73, "conduction": 4.63}}, "G₀W₀ from HSE06, in the bulk crystal, on HSE06's scale, with no like correction to the defect's levels": {"known_error": "G₀W₀'s edges aren't shown to be better than the hybrids'. It has no vertex terms or vibrations, its gap of Si is 1.41 eV, or 26% over the 1.12 measured at room temperature, and a start from r²SCAN made seven crystals' gaps 6 to 15% narrower.", "3C-SiC": {"valence": -0.69, "conduction": 2.13}}}, "lowest held charges as the Fermi level rises through the gap of 3C-SiC": {"HSE06": ["+1", "0"], "HISS": ["+1", "0"], "TASK": ["+1", "0"], "r²SCAN": ["+1", "0"]}, "charge_transition_levels": [{"charges": "+1/0", "eV": {"HSE06": 1.45, "HISS": 1.7, "TASK": 1.19, "r²SCAN": 0.99}, "against 3C-SiC": {"in the gap": ["HSE06", "HISS", "TASK", "r²SCAN"]}, "in_HSE06": {"both_charges_can_be_the_lowest": true, "mass_weighted_distortion_angstrom_root_u": 2.0, "from the edges of 3C-SiC, eV": {"over_valence": 1.45, "under_conduction": 0.77}, "from the edges of amorphous SiO₂, eV": {"over_valence": 3.58, "under_conduction": 3.89}, "at the fixed atoms of charge +1": {"vertical_level_eV": 2.31, "relaxation_energy_eV": 0.86}, "at the fixed atoms of charge 0": {"vertical_level_eV": 0.54, "relaxation_energy_eV": 0.91}, "eV in a cell of twice the area": 1.45}}, {"charges": "0/−1", "eV": {"HSE06": 2.89, "HISS": 3.37, "TASK": 2.85, "r²SCAN": 2.51}, "against 3C-SiC": {"over the conduction edge": ["HSE06", "HISS", "TASK", "r²SCAN"]}, "in_HSE06": {"both_charges_can_be_the_lowest": true, "mass_weighted_distortion_angstrom_root_u": 2.1, "from the edges of 3C-SiC, eV": {"over_valence": 2.89, "under_conduction": -0.67}, "from the edges of amorphous SiO₂, eV": {"over_valence": 5.02, "under_conduction": 2.45}, "at the fixed atoms of charge −1": {"vertical_level_eV": 2.13, "relaxation_energy_eV": 0.76}, "eV in a cell of twice the area": 2.88}}], "U = E(q+1) + E(q−1) − 2E(q), in eV, by q": {"0": {"HSE06": 1.44, "HISS": 1.66, "TASK": 1.67, "r²SCAN": 1.52}}, "charge_states": [{"charge": "+1", "formation_energy_eV": {"HSE06": 0.06, "HISS": -0.09, "r²SCAN": 0.46}, "in_HSE06": {"net_spin_moment_mu_B": 0, "atoms": [{"atom": "Si167", "bonds_angstrom": {"O213": 1.602, "C155": 1.796, "C154": 1.797}, "bond_angles_degrees": [113.8, 114.2, 122.0], "iao_charge": 1.41, "iao_charge_in_the_clean_stack": 1.13}], "largest_move_of_a_host_atom_angstrom": {"within 5 Å": 0.27, "beyond": 0.12}, "localised_orbitals": [{"eV": 2.08, "spin": "both", "filling": 0.0, "share_on_the_near_atoms": 0.7, "largest_shares": {"Si167": 0.35, "C155": 0.07, "C154": 0.06}}], "included_correction_for_periodic_images_eV": 0.11, "near_atoms_angstrom": {"Si167": [-0.16, -0.09, -0.21], "O213": [-1.26, -0.79, 0.72], "C155": [1.02, -1.24, -0.93], "C154": [-0.76, 1.34, -1.11], "O229": [-0.82, 2.35, 1.34], "Si166": [-2.43, -1.57, -0.18], "Si163": [-1.77, 2.43, 0.03], "Si140": [-0.32, -2.08, -2.21], "Si143": [2.3, -0.3, -2.03], "Si139": [-2.04, 0.51, -2.29], "Si141": [0.58, 2.25, -2.09], "Si169": [1.59, -2.79, 0.09], "O234": [2.2, 1.76, 1.68], "C150": [-3.29, -0.31, -1.21], "C152": [-1.62, -2.9, -1.17], "O247": [0.23, -3.45, 0.74], "Si157": [2.91, 2.05, 0.23]}}, "change of HSE06's formation energy in a cell of twice the area, eV": 0.0}, {"charge": "0", "formation_energy_eV": {"HSE06": 1.51, "HISS": 1.61, "r²SCAN": 1.45}, "in_HSE06": {"net_spin_moment_mu_B": 1, "atoms": [{"atom": "Si167", "bonds_angstrom": {"O213": 1.657, "C155": 1.886, "C154": 1.892}, "bond_angles_degrees": [106.3, 107.7, 111.8], "iao_charge": 1.0, "iao_charge_in_the_clean_stack": 1.13}], "largest_move_of_a_host_atom_angstrom": {"within 5 Å": 0.08, "beyond": 0.06}, "hirshfeld_spins": {"Si167": 0.57}, "hyperfine_couplings_MHz": [{"atom": "Si167", "isotope": "Si-29", "isotropic": -781.8, "principal_values": [-919.3, -713.5, -712.6]}, {"atom": "C155", "isotope": "C-13", "isotropic": 50.6, "principal_values": [43.2, 43.6, 65.0]}, {"atom": "O213", "isotope": "O-17", "isotropic": -42.5, "principal_values": [-55.2, -36.7, -35.7]}, {"atom": "C154", "isotope": "C-13", "isotropic": 31.5, "principal_values": [25.6, 25.9, 43.0]}], "localised_orbitals": [{"eV": 0.96, "spin": "up", "filling": 1.0, "share_on_the_near_atoms": 0.88, "largest_shares": {"Si167": 0.49, "C155": 0.1, "C154": 0.08}}, {"eV": 3.52, "spin": "down", "filling": 0.0, "share_on_the_near_atoms": 0.56, "largest_shares": {"Si167": 0.29, "C155": 0.05}}], "included_correction_for_periodic_images_eV": 0.0, "near_atoms_angstrom": {"Si167": [0.0, 0.0, 0.0], "O213": [-1.26, -0.79, 0.73], "C155": [0.98, -1.28, -0.99], "C154": [-0.77, 1.31, -1.12], "Si166": [-2.38, -1.55, -0.18], "O229": [-0.85, 2.38, 1.34], "Si163": [-1.76, 2.41, 0.0], "Si140": [-0.29, -2.07, -2.2], "Si143": [2.27, -0.33, -2.03], "Si139": [-2.01, 0.51, -2.27], "Si141": [0.55, 2.23, -2.08], "Si169": [1.57, -2.77, 0.05], "O234": [2.24, 1.8, 1.71], "C150": [-3.28, -0.31, -1.23], "C152": [-1.61, -2.9, -1.18], "O247": [0.24, -3.47, 0.73], "Si157": [2.9, 2.04, 0.23]}}, "change of HSE06's formation energy in a cell of twice the area, eV": 0.0}, {"charge": "−1", "formation_energy_eV": {"HSE06": 4.4, "HISS": 4.98, "r²SCAN": 3.95}, "in_HSE06": {"net_spin_moment_mu_B": 0, "atoms": [{"atom": "Si167", "bonds_angstrom": {"O213": 1.737, "C155": 1.949, "C154": 1.973}, "bond_angles_degrees": [98.9, 101.1, 107.0], "iao_charge": 0.59, "iao_charge_in_the_clean_stack": 1.13}], "largest_move_of_a_host_atom_angstrom": {"within 5 Å": 0.24, "beyond": 0.05}, "localised_orbitals": [{"eV": 2.39, "spin": "both", "filling": 1.0, "share_on_the_near_atoms": 0.87, "largest_shares": {"Si167": 0.47, "C155": 0.09}}], "included_correction_for_periodic_images_eV": 0.1, "near_atoms_angstrom": {"Si167": [0.16, 0.08, 0.08], "O213": [-1.21, -0.76, 0.73], "C154": [-0.79, 1.31, -1.14], "C155": [0.97, -1.31, -1.03], "Si166": [-2.32, -1.52, -0.17], "O229": [-0.88, 2.41, 1.34], "Si163": [-1.75, 2.39, -0.02], "Si140": [-0.28, -2.07, -2.2], "Si143": [2.25, -0.36, -2.02], "Si139": [-1.99, 0.51, -2.27], "Si141": [0.53, 2.21, -2.07], "Si169": [1.56, -2.76, 0.02], "O234": [2.28, 1.85, 1.79], "Si157": [2.82, 1.97, 0.24], "C150": [-3.27, -0.32, -1.23], "C152": [-1.61, -2.9, -1.19], "O247": [0.25, -3.49, 0.72]}}, "change of HSE06's formation energy in a cell of twice the area, eV": -0.01}], "agreement_of_the_functionals": {"formation_energies_of_one_sign": "2 of 3"}, "run_times": ["r²SCAN relaxation in our DFT code, 5 runs (269 to 270 atoms): 36 to 261 s each on 16 vCPUs (AMD EPYC, AMD EPYC 9755, Intel Xeon 6975P-C).", "search of the defect's forms with the learned potential PET-MAD (269 atoms): 351 s on 16 vCPUs (AMD EPYC).", "r²SCAN single point with a search for lower states in our DFT code, 4 runs (269 to 270 atoms): 91 to 243 s each on 16 vCPUs (AMD EPYC, Intel Xeon).", "r²SCAN rough single points on the proposed forms in our DFT code (269 atoms): 98 s on 16 vCPUs (AMD EPYC 9755).", "HSE06 relaxation in our DFT code, 4 runs (269 to 270 atoms): 219 to 765 s each on 16 vCPUs (AMD EPYC, Intel Xeon, Intel Xeon 6975P-C).", "HSE06 single point with a search for lower states in our DFT code (270 atoms): 30 s on one H200.", "HSE06 single point with a search for lower states in our DFT code, 6 runs (269 atoms): 29 to 33 s each on one H100.", "HISS single point with a search for lower states in our DFT code, 3 runs (269 atoms): 43 to 47 s each on one H100.", "HISS single point with a search for lower states in our DFT code (270 atoms): 49 s on one H200.", "TASK single point with a search for lower states in our DFT code, 3 runs (269 atoms): 11 to 17 s each on one H100.", "TASK single point with a search for lower states in our DFT code (270 atoms): 91 s on 16 vCPUs (AMD EPYC).", "HSE06 relaxation in our DFT code, 4 runs (539 to 540 atoms): 22 to 55 s each on one H100."]}